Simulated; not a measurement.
{"material": "amorphous Al₆₇Si₃₃ oxide", "nominal_atomic_percent": {"Al": 25.14, "O": 62.48, "Si": 12.38}, "how_its_cells_were_made": "The learned potential PET-MAD-S 1.6 cooled 6 melts of about 100 atoms (starting temperature 3600 to 4100 K) at 80 to 91 K/ps, with its pressure corrected to DFT's, to 45% of their starting temperature, and then to 300 K in a few ps. VASP, in r²SCAN+rVV10 without spin, then relaxed each glass's atoms and volume at 0 K. Springs kept the hot anions from pairing. So fast a quench leaves more disorder than a real glass has, and the composition may really crystallise or unmix.", "cell": "Number 2 of 6. One cell's values scatter about the glass's.", "atoms_in_the_cell": {"Al": 26, "O": 63, "Si": 12}, "structure": {"method": "A learned potential's quench, last relaxed in r²SCAN+rVV10 by our DFT code.", "cubic_cell_side_angstrom": 10.613, "positions_angstrom": {"Al": [[1.97, 0.21, 2.35], [0.17, 8.0, 3.21], [9.92, 10.49, 2.83], [1.09, 9.41, 5.35], [9.34, 5.68, 4.89], [7.66, 6.07, 6.94], [6.84, 3.44, 5.26], [5.89, 10.39, 9.39], [2.01, 3.95, 10.01], [6.3, 9.19, 6.96], [6.04, 7.94, 1.13], [7.82, 0.98, 7.29], [1.28, 6.86, 0.49], [0.28, 2.94, 1.86], [0.87, 8.56, 8.07], [5.01, 2.17, 6.78], [9.63, 4.38, 10.03], [8.15, 1.67, 10.35], [4.35, 5.31, 5.21], [3.71, 10.02, 7.35], [6.81, 3.8, 0.75], [2.0, 0.69, 9.53], [2.46, 1.51, 5.2], [8.51, 8.74, 5.45], [1.78, 6.41, 5.62], [3.55, 9.61, 0.28]], "O": [[8.02, 6.59, 8.54], [1.88, 4.74, 8.48], [1.56, 3.76, 2.69], [8.4, 0.64, 3.09], [8.0, 4.73, 5.71], [4.67, 8.38, 7.18], [9.61, 0.78, 10.51], [0.45, 1.27, 2.39], [6.77, 2.09, 6.41], [2.21, 0.26, 0.62], [0.86, 6.84, 7.1], [10.45, 9.59, 6.87], [2.82, 7.92, 0.15], [5.3, 9.25, 0.11], [9.24, 6.32, 3.25], [5.19, 3.71, 0.14], [7.19, 2.03, 1.24], [5.11, 1.11, 10.27], [9.2, 8.86, 9.45], [5.72, 0.69, 3.06], [7.53, 7.66, 0.35], [2.21, 9.17, 6.83], [3.34, 10.18, 9.08], [4.25, 6.48, 9.05], [6.72, 8.29, 5.4], [6.28, 8.42, 2.77], [3.12, 0.87, 3.67], [2.91, 2.46, 9.96], [1.06, 9.72, 3.42], [6.76, 8.83, 8.67], [0.74, 7.08, 9.4], [7.03, 2.87, 3.67], [8.16, 3.44, 10.11], [9.48, 9.06, 4.04], [0.42, 5.11, 4.99], [0.96, 0.63, 5.53], [9.77, 5.7, 0.6], [9.96, 4.92, 8.42], [0.44, 3.42, 0.09], [1.22, 1.22, 8.07], [10.09, 9.38, 1.39], [7.85, 10.01, 6.52], [7.4, 0.83, 9.02], [2.75, 5.42, 4.38], [5.89, 6.05, 6.96], [7.4, 5.11, 1.67], [9.44, 1.53, 7.04], [5.07, 3.72, 5.55], [3.63, 9.73, 2.12], [9.49, 3.8, 2.4], [5.45, 0.04, 7.58], [0.8, 9.74, 9.49], [4.83, 2.92, 8.29], [1.05, 7.73, 4.78], [4.58, 9.32, 4.51], [8.87, 7.05, 5.96], [4.95, 6.58, 1.01], [3.41, 6.19, 6.53], [3.67, 1.04, 6.34], [2.04, 3.13, 5.24], [2.53, 5.47, 0.27], [5.14, 6.55, 4.31], [1.01, 7.07, 2.11]], "Si": [[7.12, 1.53, 2.82], [3.77, 6.56, 10.6], [1.63, 4.25, 4.19], [4.56, 6.79, 7.52], [4.41, 10.44, 3.33], [7.87, 7.9, 9.44], [5.64, 8.04, 4.18], [0.16, 0.67, 7.01], [8.97, 5.29, 1.98], [0.69, 5.79, 8.33], [10.05, 9.83, 10.44], [4.58, 2.54, 9.82]]}}, "density": {"method": "The volume that VASP's r²SCAN+rVV10 gave after the learned potential's quench.", "known_error": "It was 4% from the measured density (root mean square) in 45 oxide glasses and dense films.", "g_per_cm3": 2.84}, "thermal_conductivity": {"method": "Calculated by the harmonic theory of Allen and Feldman, in r²SCAN+rVV10 without spin, by our plane-wave PAW DFT code. That relaxed the cell's atoms again at its volume, to 0.003 eV/Å, and found its force constants by perturbation theory, at 500 eV and Γ. They were interpolated to 4×4×4 wavevectors, with the long-ranged forces of the Born charges. A mode's diffusivity sums its couplings to the others by the heat flux, and we gave that sum's delta function a Gaussian's standard deviation of 1.5 meV, which is four spacings of the lower half of the modes. The modes have Bose–Einstein statistics, and the structure is frozen at every temperature. Anharmonicity, the long free paths of sound waves, any electrons' heat and a film's interfaces are left out.", "known_error": "It usually reads low, and it failed its check on films. For about 55 bulk oxide glasses at room temperature, it gave a median 0.8 of the measured value, and 0.65 to 1.1 for eight in ten. About a quarter of those were measured as diffusivities, which we multiplied by our own heat capacities. For 19 oxide and nitride films the median was 0.8 too, but that range was 0.5 to 1.6, and it predicted the changes between one laboratory's films no better than assuming none. In–Zn and In–Ga–Zn oxides read 0.45 to 0.75, and no oxide of Hf or Zr could be checked. Other temperatures are nearly unchecked, and the cold values can be much lower still, as Si₃N₄'s was at 100 K.", "cautions": ["Some of these results are doubtful; see the notes after them."], "at_300_k_w_per_m_k": 1.16, "along_x_y_and_z_at_300_k_w_per_m_k": [1.27, 0.995, 1.22], "by_temperature_w_per_m_k": {"100 K": 0.488, "150 K": 0.736, "200 K": 0.922, "250 K": 1.06, "300 K": 1.16, "400 K": 1.3, "500 K": 1.38, "600 K": 1.43}, "notes_on_the_results": {"cautions": ["In this cell, some interpolated modes away from Γ are imaginary, and are left out."]}}, "dielectric_response": {"method": "Perturbation theory in r²SCAN+rVV10 by our DFT code, on a shifted 2×2×2 mesh, with the ions' part from the harmonic modes at Γ. One soft mode can dominate that part in a cell.", "known_error": "These weren't themselves checked against measurements. In 356 oxide cells both constants were a median 2% above those of a method in VASP, whose static constant erred by about 25% against measured oxides. That one was 1.6 to 1.8 times too high for five of nine films with much La or Zr, and only 0.4 to 0.6 of the four highest measured constants, those of Nb₂O₅, SrTa₂O₆, LaLuO₃ and a bismuth borate.", "electronic_dielectric_constant": 2.58, "static_dielectric_constant": 9.41, "mean_born_charges_e": {"Al": 2.76, "O": -1.73, "Si": 3.1}}, "run_times": ["r²SCAN+rVV10 relaxation, perturbation theory with a field and Allen–Feldman sums in our DFT code (101 atoms): 340 s on 16 vCPUs (AMD EPYC)."]}